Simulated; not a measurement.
{"defect": "a dangling bond on N, backed by three Ga", "passivant": "Se in place of the N", "place": "1.2 Å into the GaN from interface 2, the N face, (000-1), of GaN under HfO₂", "stack": "HfO₂ on GaN(0001)", "series": ["one dangling bond's passivants (at H167, a dangling bond on N, backed by three Ga) in a stack of HfO₂ on GaN(0001), by the passivant"], "model": "The clean cell has 263 atoms and is 11.5 × 11.5 Å in the plane. It repeats 13 Å of GaN and 10 Å of amorphous HfO₂, with no vacuum. The cell is a periodic stack of 13 Å of GaN(0001), at its own r²SCAN lattice in the plane, and 10 Å of amorphous HfO₂, of about 9.7 g/cm³. The channel's two faces have 14 Ga–O, 12 N–Hf, 3 N–H and 1 Ga–H bonds. The film has just enough oxygen to close every shell. The learned potentials NEP89 and PET-MAD melted the film and cooled it over about 110 ps, with restraints that kept the faces' chosen bonds, the layers and a small dipole, and kept it from crystallising. It was chosen from several such quenches for a clean gap and a weak field in the channel, in r²SCAN. r²SCAN made and undid 12 defects in it, to let it settle, and relaxed its atoms and its period. A real interface has many local structures, and this is only one model.", "method": "Plane-wave PAW DFT in our DFT code, with waves that fade out about a cutoff of 510 eV and end at 561, the one k-point (¼, ¼, ¼) and 0.01 eV of Gaussian smearing. The meta-GGA r²SCAN and the screened hybrid HSE06 each relaxed all the atoms, at a fixed lattice. The learned potential PET-MAD, which knows no charge, relaxed 12 starts of the bare defect and 12 with the passivant, and proposed their forms. Rough neutral single points, and then the relaxed states' orbitals, suggested which charges could be stable with the Fermi level between about -0.7 and 4.8 eV on HSE06's scale below. No charge past ±4 was tried, nor past ±2 in a cell that differs from the clean one only by an O atom or an added H. r²SCAN relaxed the likeliest forms, and any that were built by rule, with the charge +1, 0 or −1 when bare and 0 with the passivant. HSE06 relaxed the lowest of them, and further starts. Each charge's lowest state was then solved again with a free spin and a search for lower electronic states. A charge counts only if it stays at the defect, and its periodic images are removed by this study's own solution of Komsa and Pasquarello's model for layered dielectrics. The single points are only of the charges that HSE06 holds. So small a cell can't show a shallow level. A layer's band edges are calculated apart, in the same functional on a k-mesh, and lined up by the potential at its inner atoms. They are the bulk material's, and lack a thin layer's confinement, though a monolayer's are those of the lone sheet. A crystal's have r²SCAN's shift from spin–orbit coupling, which nothing else has, and a glass's lie in the tails of its bands. No energy has vibrations or temperature.", "known_errors": "Against 10 measured activation energies of H₂'s reaction with dangling bonds and of the H's loss, with zero-point terms, HSE06 was 0.35 eV off on average (16% of their size). That missed our marks, but beat predicting no change between like cases. The others' mean misses were: HISS 0.36 eV (17%), r²SCAN 0.39 eV (18%). At the Si and Ge of a channel, its barriers counted from H₂ in the gas were on average 0.33 eV too low (21%), and its energies to free an H atom 0.48 eV too high (18%). Some of the measured barriers count from H₂ dissolved in the oxide, which could move that first error by 0.1 eV (6%) either way. Those are all in Si, SiGe, SiC or SiO₂, and no other material's, passivant's or step's energy was checked. r²SCAN's anharmonic X–H stretches were on average 2.6% from 12 measured ones, some of them on free surfaces. That failed our check, as it did no better between like cases than predicting no change. Against 10 measured levels of dangling bonds at Si and SiC under SiO₂, HSE06 was 0.58 eV off on average (28% of the gap). That failed our check, as it did no better between like cases than predicting no change. On Si its +1/0 levels were on average 0.31 eV too low (28%), and its 0/−1 levels 0.13 eV too high (12%). On SiC those of a C adatom over a second-layer C, which may not be the measured centre, were 2.01 eV too high (62%). On the hollow site, which was tried afterwards, its +1/0 level was 0.43 eV too low (13%), and its 0/−1 level 0.92 eV too high (28%). Against 46 measured levels of main-group defects in bulk crystals, placed in the middle of such stacks' channels, HSE06 gave a value for 43, and was 0.13 eV off on average (7% of the gap). That missed our marks, but beat predicting no change between like cases. Against 24 measured levels of transition metals placed likewise, HSE06 was 0.18 eV off on average (13% of the gap). That passed our check. Against 9 measured levels in insulators, which are less surely assigned, HSE06 gave a value for 7, and was 0.54 eV off on average (8% of the insulator's calculated gap), mostly too low. That missed our marks, but beat predicting no change between like cases. Against 36 measured valence offsets at insulators, HSE06 was 0.73 eV off on average (36% of their size), mostly too low. That missed our marks, but beat predicting no change between like cases. HSE06's isotropic hyperfine couplings were a median of 22% from 9 measured ones. That missed our marks, but beat predicting no change between like cases. This stack's HSE06 barrier for holes from GaN into amorphous HfO₂, at its (0001) face, is 0.45 eV (75%) over the median of 5 laboratories' measurements, which span 1.1 eV. This stack's HSE06 barrier for holes from GaN into amorphous HfO₂, at its (000-1) face, is 0.71 eV (51%) under one laboratory's measurement. A 4×4 k-mesh moved r²SCAN's formation energies of seven defects by up to 0.03 eV (about 1%) in a stack on Si that is 12 Å wide, and a Si vacancy's by 0.18 eV (about 5%) in one of 11 Å. The search for forms had one round unless the method says two, and it can miss a lower one, above all in a glass. After one round, a harder search put some charge over 0.1 eV lower in r²SCAN in 18 of 70 random defects, by 0.55 eV on average (19% of those formation energies) and up to 1.3. After two, a third round did so in 8 of 50 others, by 0.47 eV on average (23% of those formation energies) and up to 1.0. A state with fewer than two unpaired electrons had our DFT code's light search for lower electronic states, and its standard one lowered none of 180 such states. In 139 defects, VASP's r²SCAN levels on the same structures differed by 0.02 eV on average (0.8% of the first layer's HSE06 gap). In 73 cases drawn at random, a wider search from another seed found a passivated form over 0.1 eV lower in r²SCAN for 21, by up to 3.44 eV (74% of its binding energy). In 69 cases, VASP's r²SCAN binding energy on the same structures differed by 0.03 eV on average (0.5%).", "notes": ["With the passivant: No other charge was run, as no form had an orbital at the defect that could take one in that range. This cell can't show a shallow level."], "conventions": "Edges, levels and orbitals count from each functional's own valence edge of GaN, where that layer comes nearest to the bare defect. A built-in field makes that edge vary with depth, which moves any energy that changes the charge. A binding energy is what it takes to remove the passivant, and a reaction energy is negative where passivation gives energy off. A solid element has its r²SCAN structure, a dense k-mesh, and no spin unless it's Cr, Mn, Fe, Co or Ni. An energy at an edge or at mid-gap has the Fermi level there in GaN, and each defect in its lowest held charge. Atoms keep their numbers in the clean stack, added ones follow those, and z runs across the layers. Each near atom is at its periodic image nearest the defect, so a bond may cross the cell's edge. An IAO charge is an atom's charge in our DFT code's intrinsic atomic orbitals.", "band_edges_eV": {"HSE06": {"GaN": {"valence": 0.0, "conduction": 3.21}, "amorphous HfO₂": {"valence": -0.67, "conduction": 4.88}}, "HISS": {"GaN": {"valence": 0.0, "conduction": 4.06}, "amorphous HfO₂": {"valence": -0.82, "conduction": 5.53}}, "TASK": {"GaN": {"valence": 0.0, "conduction": 3.11}, "amorphous HfO₂": {"valence": -0.54, "conduction": 4.77}}, "r²SCAN": {"GaN": {"valence": 0.0, "conduction": 2.36}, "amorphous HfO₂": {"valence": -0.48, "conduction": 3.96}}, "G₀W₀ from HSE06, in the bulk crystal, on HSE06's scale, with no like correction to the defect's levels": {"known_error": "G₀W₀'s edges aren't shown to be better than the hybrids'. It has no vertex terms or vibrations, its gap of Si is 1.41 eV, or 26% over the 1.12 measured at room temperature, and a start from r²SCAN made seven crystals' gaps 6 to 15% narrower.", "GaN": {"valence": -0.8, "conduction": 3.11}}}, "reaction_energy_at_mid-gap_eV": {"exchanging atoms with trigonal Se and N₂ molecules": {"HSE06": -0.15, "HISS": -0.32, "r²SCAN": 0.17}}, "effect on the gap of GaN": {"bare, it has a deep level in the gap; with the passivant, it is neutral across the gap": ["HSE06", "HISS", "r²SCAN"]}, "lowest_held_charges_as_the_Fermi_level_rises_through_that_gap": {"bare": {"HSE06": ["0", "−1"], "HISS": ["0", "−1"], "TASK": ["0", "−1"], "r²SCAN": ["0", "−1"]}, "passivated": {"HSE06": ["0"], "HISS": ["0"], "r²SCAN": ["0"]}}, "charge_transition_levels_eV": {"bare": {"0/−1": {"HSE06": 0.71, "HISS": 1.21, "TASK": 0.17, "r²SCAN": 0.21}}, "passivated": "No deep level was found."}, "agreement_of_the_functionals": {"all_give_the_reaction_with_the_elements_one_sign": false, "all_give_one_effect_on_the_gap": true}, "bare_at_mid-gap_in_HSE06": [{"charge": "−1", "net_spin_moment_mu_B": 0, "atoms": [{"atom": "N11", "bonds_angstrom": {"Ga25": 1.903, "Ga29": 1.912, "Ga26": 1.92, "Hf230": 2.614}, "bond_angles_degrees": [84.9, 86.0, 106.0, 107.9, 113.5, 156.2], "iao_charge": -0.92, "iao_charge_in_the_clean_stack": -0.84}], "new_bonds_angstrom": {"N11–Hf230": 2.61}, "largest_move_of_a_host_atom_angstrom": {"within 5 Å": 0.25, "beyond": 0.12}, "included_correction_for_periodic_images_eV": 0.07}], "passivated_in_HSE06": [{"charge": "0", "net_spin_moment_mu_B": 0, "atoms": [{"atom": "Se264", "bonds_angstrom": {"Ga25": 2.361, "Ga26": 2.365, "Ga29": 2.374, "Hf230": 2.826, "Hf215": 3.176}, "iao_charge": -0.14}, {"atom": "O240", "bonds_angstrom": {"Hf178": 2.024, "Hf227": 2.191, "Hf174": 2.237}, "bond_angles_degrees": [100.1, 108.8, 142.7], "iao_charge": -0.8, "iao_charge_in_the_clean_stack": -0.82}, {"atom": "Hf263", "bonds_angstrom": {"O258": 2.045, "O248": 2.046, "O251": 2.05, "O256": 2.054, "O183": 2.099, "O191": 2.223}, "iao_charge": 1.53, "iao_charge_in_the_clean_stack": 1.54}], "new_bonds_angstrom": {"Ga25–Se264": 2.36, "Ga26–Se264": 2.36, "Ga29–Se264": 2.37, "Hf214–O237": 2.81, "Hf215–Se264": 3.18, "Hf230–Se264": 2.83}, "broken_bonds_angstrom": {"O240–Hf263": 3.03}, "largest_move_of_a_host_atom_angstrom": {"within 5 Å": 0.31, "beyond": 0.34}, "included_correction_for_periodic_images_eV": 0.0, "near_atoms_angstrom": {"Se264": [0.0, 0.0, 0.0], "Ga25": [-0.42, -2.07, 1.06], "Ga26": [-1.51, 1.34, 1.24], "Ga29": [2.07, 0.45, 1.06], "Hf230": [1.64, -1.66, -1.59], "O251": [-1.69, 1.0, -2.09], "O225": [2.02, 0.29, -2.16], "O169": [-0.38, -2.28, -2.01], "Hf215": [-2.13, -1.14, -2.06], "N12": [-0.99, 3.02, 0.44], "N14": [2.32, 2.21, 0.31], "N7": [-2.19, -2.36, 0.31], "N8": [-3.14, 0.75, 0.38], "N13": [3.11, -0.98, 0.36], "N10": [1.01, -3.14, 0.3], "N44": [1.84, 0.41, 3.0], "N41": [-1.3, 1.18, 3.1], "O258": [0.69, 3.08, -2.25], "Hf227": [2.53, 2.28, -1.88], "Hf263": [-0.63, 2.09, -3.46], "O248": [0.13, 0.37, -4.27], "Hf178": [2.09, 0.18, -4.29], "O183": [-1.96, 3.5, -2.65], "O240": [2.34, 2.17, -4.06], "O256": [-1.5, 1.95, -5.32], "O191": [-0.2, 4.02, -4.49], "Hf174": [3.16, 3.03, -5.96]}}], "run_times": ["r²SCAN relaxation in our DFT code, 6 runs (262 to 263 atoms): 152 to 911 s each on 16 vCPUs (AMD EPYC, AMD EPYC 9R45, Intel Xeon).", "search of the defect's forms with the learned potential PET-MAD, 2 runs (262 atoms): 167 to 179 s each on 16 vCPUs (AMD EPYC, Intel Xeon).", "r²SCAN single point with a search for lower states in our DFT code, 3 runs (262 to 263 atoms): 182 to 745 s each on 32 vCPUs (AMD EPYC, Intel Xeon).", "r²SCAN rough single points on the proposed forms in our DFT code, 3 runs (262 atoms): 60 to 267 s each on 16 vCPUs (AMD EPYC 9755, Intel Xeon).", "HSE06 relaxation in our DFT code (263 atoms): 33 s on one H200.", "HSE06 single point with a search for lower states in our DFT code (263 atoms): 1,140 s on 32 vCPUs (AMD EPYC).", "HSE06 relaxation in our DFT code, 3 runs (262 atoms): 338 to 1,638 s each on 32 vCPUs (AMD EPYC, AMD EPYC 9755, Intel Xeon).", "HSE06 relaxation in our DFT code (262 atoms): 36 s on one H100.", "HSE06 single point with a search for lower states in our DFT code, 3 runs (262 atoms): 60 to 62 s each on one H100.", "HISS single point with a search for lower states in our DFT code, 3 runs (262 atoms): 75 to 83 s each on one H100.", "HISS single point with a search for lower states in our DFT code (263 atoms): 1,463 s on 32 vCPUs (AMD EPYC).", "TASK single point with a search for lower states in our DFT code, 2 runs (262 atoms): 18 to 19 s each on one H100.", "TASK single point with a search for lower states in our DFT code (263 atoms): 170 s on 32 vCPUs (AMD EPYC).", "r²SCAN relaxation in our DFT code, 4 runs (262 to 263 atoms): 15 to 18 s each on one H100.", "r²SCAN single point with a search for lower states in our DFT code (262 atoms): 18 s on one H100."]}